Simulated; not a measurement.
{"formula": "La2PtAu", "space_group": "P2_1/m", "property": "orbital make-up of the electronic states", "method": {"name": "r²SCAN, with Löwdin's projections of the states", "program": "our DFT code", "known_error": "In our tests on 61 crystals, our DFT code and VASP agreed within 0.05 eV on a centre and 1 point on a share nine times in ten, but another choice of orbitals often changes a share by 10 to 60% of itself, and typically moves a centre by 0.1 eV, or by 0.3 for an early metal's d and 0.7 for a metal's p."}, "notes": ["Our DFT code projects the states on free atoms' orbitals, made orthogonal by Löwdin's method, and our own script averages over energy, so counts and shares are approximate.", "A shell's centre is the mean energy of the middle 80% of its filled states, over all its element's atoms, and its marks are the means around their 10% and 90% points. Its count includes its share of the bonds, so a formally empty shell has one too.", "Energies are from the Fermi level, and states are counted down to −12 eV, or −17 for La 5d. A shell may have gaps between its marks, so its centre is a mean and needn't be a level. Weight in a distant band can pull a mark far out, and the centre too.", "Densities of states are of both spins, and are converged to about 5%, except beside narrow peaks and in dips. Those at the Fermi level are averaged over about 0.1 eV, so beside a steep edge they take in its tail.", "The rest of the states lies in shells that aren't named, such as most elements' outer s, or in no orbital, as between the atoms. Most metals' empty p shells aren't projected on, so their neighbours' counts and shares take in part of that weight.", "The d shell of La is wide enough to take in part of the neighbours' states, so its weight in the filled states and at the Fermi level can be too high.", "The f shell of La is empty in the free atom, so its count is mixed in from other states, and its weight in the filled states and at the Fermi level depends much on the projection.", "These states are calculated without spin–orbit coupling, which would split Au 5d and Pt 5d."], "values": {"filled_shells": {"La 5d": {"electrons_per_atom": 2.1, "centre_eV": -2.42, "lower_mark_eV": -5.3, "upper_mark_eV": -0.2}, "La 4f": {"electrons_per_atom": 0.2, "centre_eV": -2.39, "lower_mark_eV": -5.1, "upper_mark_eV": -0.2}, "Pt 5d": {"electrons_per_atom": 8.9, "centre_eV": -3.3, "lower_mark_eV": -4.2, "upper_mark_eV": -2.8}, "Au 5d": {"electrons_per_atom": 9.5, "centre_eV": -5.17, "lower_mark_eV": -5.5, "upper_mark_eV": -4.2}}, "states_at_the_fermi_level_per_eV_per_atom": 0.76, "mean_states_per_eV_per_atom_in_ranges_from_the_fermi_level": {"−1.5 to 0 eV": 0.49, "−0.3 to 0 eV": 0.8, "0 to 0.3 eV": 0.8, "0 to 1.5 eV": 1.07}, "shares_at_the_fermi_level_percent": {"La 5d": 64, "La 4f": 7, "Pt 5d": 4, "Au 5d": 2, "the rest": 24}, "states_at_the_fermi_level_per_eV_per_atom_of_its_element": {"La 5d": 0.98, "La 4f": 0.1, "Pt 5d": 0.11, "Au 5d": 0.046}}, "structure": {"cell": {"a": 6.126, "b": 4.605, "c": 8.003, "beta": 109.94}, "sites": [["La", "2e", 0.2246, 0.25, 0.4395], ["La", "2e", 0.2336, 0.25, 0.9251], ["Pt", "2e", 0.6877, 0.25, 0.2947], ["Au", "2e", 0.6797, 0.25, 0.7936]], "relaxed_in": "r²SCAN", "starting_structure": "a calculated one from the Open Quantum Materials Database"}, "ground_state": {"method": "r²SCAN", "program": "our DFT code", "energy_above_hull_meV_per_atom": 0, "magnetic_order": "none"}, "notes_on_the_results": {"notes": ["Within 1.5 eV of the Fermi level the density of states, per eV and atom and averaged over about 0.1 eV, is highest (1.73) at +1.45 eV. Within 1.5 eV of the Fermi level it is lowest (0.096) at the lower end of that range."]}, "run_times": {"this_property": ["Our DFT code, r²SCAN single point with density of states (8 atoms, 240 k-points, 1,512-point k-mesh for the density of states): 86 s on 16 vCPUs (Intel Xeon)."]}}